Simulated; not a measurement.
{"formula": "TiVCr", "space_group": "Cmcm", "property": "relaxed structure and formation energy", "method": {"name": "r²SCAN", "program": "dft", "known_error": "On magnetic metals in our tests, it missed measured formation enthalpies by 0.08 eV per atom and volumes by 2% on average. Its competing phases and elements may have used any of our builds. Put on one zero, their energies agreed within 0.13 meV per atom in nine of ten, but about one magnetic run in fifty ended in another state."}, "notes": ["A learned potential took the relaxation's first steps, and DFT finished it. No distortion of lower symmetry was looked for, except any that an order of spins or orbitals brings, so the crystal may be unstable against one.", "The hull is built from a list of measured and predicted phases of these elements, in the same method. Most of those were relaxed by a learned potential and then loosely by DFT, which in a few left the potential's cell as it was.", "In our tests the cohesive energies of 22 transition metals missed by 0.4 eV per atom on average, and a compound carries its elements' errors in proportion.", "The states at the Fermi level are averaged over about 0.1 eV.", "The formation energy is relative to ω-Ti (lower in r²SCAN than its usual form), bcc V and antiferromagnetic bcc Cr.", "r²SCAN puts the magnetic metals Cr, Fe and Co too low in energy beside many of their compounds, so one that has been made can seem unstable, most of all where that element is among its competing phases. In our tests, the formation energies of CoSb, Co₂P, Zr₂Co, HfCo₂, FeGe, FeSi and Cr₃Si lay about 0.1 to 0.2 eV per atom above measured ones, but those of Pt's alloys with Cr or Fe (CrPt₃, FePt, FePt₃ and Fe₃Pt) lay about as far below.", "r²SCAN can give a metal moments that are too large, or that the real one lacks, and can choose the wrong order."], "structure": {"cell": {"a": 3.048, "b": 12.791, "c": 4.394}, "sites": [["Ti", "4c", 0, 0.0819, 0.25], ["V", "4c", 0, 0.7607, 0.25], ["Cr", "4c", 0, 0.409, 0.25]], "relaxed_in": "r²SCAN", "before_relaxation": {"source": "a calculated one from the Alexandria database", "space_group": "Cmcm", "cell": {"a": 3.021, "b": 12.549, "c": 4.402}, "sites": [["Ti", "4c", 0, 0.0799, 0.25], ["V", "4c", 0, 0.7604, 0.25], ["Cr", "4c", 0, 0.4042, 0.25]]}}, "values": {"formation_energy_eV_per_atom": 0.069, "energy_above_hull_meV_per_atom": 77, "cohesive_energy_eV_per_atom": 4.21, "band_gap_eV": 0.0, "states_at_fermi_level_per_eV_per_atom": 1.07, "unenhanced_sommerfeld_coefficient_mJ_per_K2_per_mol_of_atoms": 2.53, "density_g_per_cm3": 5.85, "volume_Å3_per_atom": 14.27, "magnetic_order": "antiferromagnetic", "kind_of_order_is_decided_in_this_method": true, "net_moment_μB_per_formula_unit": 0.0, "dimensions_of_bonding": 3, "is_polar": false, "nearest_neighbours_Å": {"V–Cr": 2.43, "Ti–Cr": 2.68}, "neighbours": {"Ti": "6 Cr (4 at 2.68 and 2 at 2.69 Å), 4 V (2 at 2.75 and 2 at 2.98 Å) and 4 Ti (2 at 3.04 and 2 at 3.05 Å)", "V": "4 Cr (2 at 2.43 and 2 at 3.09 Å), 6 V (4 at 2.69 and 2 at 3.05 Å) and 4 Ti (2 at 2.75 and 2 at 2.98 Å)", "Cr": "4 V (2 at 2.43 and 2 at 3.09 Å), 6 Ti (4 at 2.68 and 2 at 2.69 Å) and 2 Cr at 3.05 Å"}, "lowest_mixture_of_other_formulas": [{"formula": "TiV2", "space_group": "I4/mmm", "share_of_atoms": 0.5, "formation_energy_eV_per_atom": -0.016, "structure_is_from": "Alexandria"}, {"formula": "Cr", "share_of_atoms": 0.333}, {"formula": "Ti", "share_of_atoms": 0.167}], "energy_above_that_mixture_meV_per_atom": 77}, "notes_on_the_results": {"notes": ["Another structure of this formula, one built by analogy with a form of TiCrMn, in space group Amm2, lies 6 meV per atom above the crystal."]}, "run_times": {"relaxation_and_ground_state": ["The learned potential PET-OMat, first guess at the structure, which DFT may not use (6 atoms): 7 s on 4 vCPUs (AMD EPYC).", "r²SCAN single point, 3 runs (6 atoms, spin-polarised): from 41 s (135 k-points) to 4.2 min (400 k-points, light settings) on 4 vCPUs (Intel Xeon), summing to 8.7 min.", "r²SCAN relaxation, 6 runs (spin-polarised): from 20 s (6 atoms, 450 k-points, 9 steps) to 45 s (6 atoms, 1,120 k-points, 5 steps) on 16 vCPUs (Intel Xeon), summing to 2.8 min.", "r²SCAN relaxation (6 atoms, 450 k-points, 7 steps): 58 s on 4 vCPUs (Intel Xeon).", "r²SCAN single point, 16 runs: from 9 s (6 atoms, 360 k-points, light settings) to 57 s (6 atoms, 360 k-points, spin-polarised, light settings) on 4 vCPUs (Intel Xeon), summing to 7.4 min.", "r²SCAN single point, 12 runs (spin-polarised): from 5 s (12 atoms, 180 k-points, light settings) to 36 s (12 atoms, 192 k-points, light settings) on 16 vCPUs, summing to 3.2 min.", "r²SCAN single point with band energies (12 atoms, 560 k-points, bands at 252 k-points, spin-polarised): 25 s on 16 vCPUs (Intel Xeon).", "Together these used 2.8 vCPU-hours."]}}